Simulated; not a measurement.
{"formula": "Cd2OS", "space_group": "Cm", "property": "surface energy and band edges", "of": {"face": "(1 1 0)", "terminations": ["half a plane of S, with Cd at 0.32 Å beneath it as cut", "half a plane of S, with Cd at 0.75 Å and S at 0.87 Å beneath it as cut"]}, "method": {"name": "r²SCAN on a slab", "program": "dft"}, "notes": ["The cut leaves half of one plane on each side, and a face that ends in a whole plane can have very different values.", "The cut breaks 6.9 Cd–S (2.52 to 2.55 Å) and 4.6 Cd–O (2.23 Å) bonds per nm², for the two new faces together.", "The slab's two sides differ, so its energy and stress are their means, and any pair of numbers is in the order of the terminations.", "The slab is bare and stoichiometric. A learned potential (PET-OMat) chose its cut.", "The remaining notes are on the crystal's structure and ground state.", "The gap of an oxide of Zn, Cd, In or tetravalent Sn in r²SCAN is often half the real one."], "caution": "Some of these results are doubtful; see the notes after them.", "structure": {"cell": {"a": 12.881, "b": 3.899, "c": 6.564, "beta": 102.65}, "sites": [["Cd", "2a", 0, 0, 0], ["Cd", "2a", 0.2127, 0, 0.697], ["Cd", "2a", 0.4479, 0, 0.4121], ["Cd", "2a", 0.7349, 0, 0.1439], ["O", "2a", 0.1714, 0, 0.003], ["O", "2a", 0.9079, 0, 0.2484], ["S", "2a", 0.4148, 0, 0.7768], ["S", "2a", 0.6493, 0, 0.4601]], "relaxed_in": "r²SCAN", "starting_structure": "a calculated one from the Alexandria database", "slab": {"atoms": 80, "thickness_A": 18.6, "surface_cell": {"a": 6.73, "b": 13.13, "gamma": 77.9}}}, "values": {"mean_surface_energy_J_per_m2": null, "ionisation_energy_eV": null, "electron_affinity_eV": null}, "ground_state": {"method": "r²SCAN", "program": "dft", "energy_above_hull_meV_per_atom": 82, "magnetic_order": "none"}, "notes_on_the_results": {"notes": ["As cut, the slab seems to have an electric field inside, from a polar cut or from charge that passes between its sides, and it wasn't relaxed. Another termination of this face needn't have one. Such a field tilts a slab's levels, and makes its energy depend on its thickness. So its figures are unreliable, and none is given as a value.", "The remaining notes are on the crystal's structure and ground state.", "Another structure of this formula, one from Alexandria in space group I-42d, lies 10 meV per atom below the crystal."], "on_the_method": {"known_error": "None applies, since it gives no value."}}, "run_times": {"this_property": ["The learned potential PET-OMat, first guess at the structure, which DFT may not use (8 atoms): 9 s on 4 vCPUs (AMD EPYC).", "The learned potential PET-OMat, screening and relaxations of candidate slabs, 5 runs (at most 128 atoms): from 33 s (1 face) to 3.4 min (14 faces) on 16 vCPUs (AMD EPYC), summing to 7.4 min.", "r²SCAN relaxation in a fixed cell, 7 runs (cell with vacuum): from 52 s (48 atoms, 8 k-points, 5 steps) to 3.6 min (72 atoms, 20 k-points, 7 steps) on 16 vCPUs, summing to 11 min.", "r²SCAN single point, 30 runs: from 9 s (8 atoms, 288 k-points) to 7.7 min (80 atoms, 45 k-points, cell with vacuum) on 16 vCPUs, summing to 53 min.", "r²SCAN single point, 3 runs (8 atoms): from 26 s (270 k-points) to 47 s (250 k-points) on 4 vCPUs (Intel Xeon), summing to 1.8 min.", "r²SCAN single point with band energies, 3 runs (72 atoms, cell with vacuum): from 4.0 min (16 k-points, bands at 15 k-points) to 8.4 min (42 k-points, bands at 15 k-points) on 16 vCPUs (Intel Xeon), summing to 17 min.", "r²SCAN single point with band energies, 2 runs (8 atoms, bands at 1 k-point): 13 s (96 k-points) and 15 s (128 k-points) on 4 vCPUs (Intel Xeon).", "HSE06 single point, 4 runs: from 21 s (8 atoms, 96 k-points) to 7.2 min (48 atoms, 6 k-points, cell with vacuum) on 16 vCPUs, summing to 12 min.", "Together these used 27 vCPU-hours.", "These runs were for 8 cuts of its faces together."]}}